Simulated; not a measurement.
{"formula": "BaAg2F6", "space_group": "C2/c", "property": "Bader charges", "method": {"name": "r²SCAN, with Bader's analysis of the density", "program": "our DFT code", "known_error": "In our tests on over 100 crystals, our DFT code's and VASP's mean charges of an element differed by 0.01 e in the median, and by about 0.3 e at most, in perchlorates, where our DFT code's match a calculation with all the electrons."}, "notes": ["Sites are numbered by element in the order of the structure's list, and are given only where an element's atoms differ by 0.05 e or more.", "A Bader charge is not an oxidation state: in a salt it's usually smaller, and in an alloy it also counts how the atoms share the space.", "Our own script averages the atoms' charges, and gives any maximum of the density on a bond between two like atoms of a non-metal or metalloid to those atoms.", "The remaining notes are on the crystal's structure and ground state.", "r²SCAN can choose the wrong magnetic order, or give one to a crystal that really has none."], "caution": "The crystal's structure or ground state is in some doubt; see the notes after the results.", "values": {"mean_charges_e": {"Ag": 1.23, "Ba": 1.76, "F": -0.7}, "charges_of_unlike_sites_e": {"F1": -0.72, "F2": -0.67, "F3": -0.71}, "mean_basin_volumes_Å3": {"Ag": 17.4, "Ba": 24.8, "F": 15.5}}, "structure": {"cell": {"a": 13.022, "b": 8.382, "c": 6.137, "beta": 98.61}, "sites": [["Ag", "8f", 0.2295, 0.1507, 0.2666], ["Ba", "4e", 0, 0.7999, 0.25], ["F", "8f", 0.0983, 0.0521, 0.0907], ["F", "8f", 0.148, 0.2557, 0.5079], ["F", "8f", 0.1689, 0.3824, 0.9582]], "relaxed_in": "r²SCAN", "starting_structure": "a calculated one from the Alexandria database"}, "ground_state": {"method": "r²SCAN", "program": "our DFT code", "energy_above_hull_meV_per_atom": 83, "magnetic_order": "antiferromagnetic"}, "notes_on_the_results": {"notes": ["The basins leave out 8% of the cell, where the density is under 0.001 electrons per bohr³.", "The remaining notes are on the crystal's structure and ground state.", "Without a U, the gap in r²SCAN of a compound with moments on an open d shell can be several times too narrow."]}, "run_times": {"this_property": ["Our DFT code, r²SCAN single point with Bader charges (18 atoms, 120 k-points, spin-polarised): 60 s on 16 vCPUs (AMD EPYC)."]}}